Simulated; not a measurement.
{"formula": "Dy2Ru3Ga9", "space_group": "Cmcm", "property": "relaxed structure and formation energy", "method": {"name": "r²SCAN", "program": "our DFT code", "known_error": "On compounds of trivalent lanthanides with 4f in the core in our tests, it missed measured volumes by 1.5% and five formation enthalpies by 0.1 eV per atom on average. Its competing phases and elements may have used any of our builds. Put on one zero, their energies agreed within 0.13 meV per atom in nine of ten, but about one magnetic run in fifty ended in another state."}, "notes": ["A learned potential took the relaxation's first steps, and DFT finished it. No distortion of lower symmetry was looked for, except any that an order of spins or orbitals brings, so the crystal may be unstable against one.", "The hull is built from a list of measured and predicted phases of these elements, in the same method. Most of those were relaxed by a learned potential and then loosely by DFT, which in a few left the potential's cell as it was.", "The states at the Fermi level are averaged over about 0.1 eV.", "A label such as Ru1 counts that element's sites, in the structure's order.", "Our list of phases has no other structure of this formula, so none was compared.", "Dy is calculated as trivalent, with its 4f electrons held in the core, so their moment and levels are left out. Its PAW file is pslibrary's, regenerated with an added f projector that was set by agreement with VASP.", "Holding 4f in the core leaves false steps in formation energy from one lanthanide to the next. The energy above the hull mostly cancels these steps. A frozen 4f shell overstates the lanthanides' contraction."], "structure": {"cell": {"a": 12.746, "b": 7.498, "c": 9.663}, "sites": [["Dy", "8g", 0.1617, 0.1635, 0.25], ["Ru", "4a", 0, 0, 0], ["Ru", "8e", 0.3232, 0, 0], ["Ga", "4c", 0, 0.8665, 0.25], ["Ga", "8f", 0, 0.3397, 0.0626], ["Ga", "8g", 0.1072, 0.5538, 0.25], ["Ga", "16h", 0.1632, 0.1744, 0.5758]], "relaxed_in": "r²SCAN", "before_relaxation": {"source": "a calculated one from the Materials Project", "space_group": "Cmcm", "cell": {"a": 12.722, "b": 7.522, "c": 9.658}, "sites": [["Dy", "8g", 0.161, 0.1631, 0.25], ["Ru", "4a", 0, 0, 0], ["Ru", "8e", 0.323, 0, 0], ["Ga", "4c", 0, 0.8654, 0.25], ["Ga", "8f", 0, 0.3388, 0.0621], ["Ga", "8g", 0.1072, 0.5528, 0.25], ["Ga", "16h", 0.1635, 0.1754, 0.5765]]}}, "values": {"formation_energy_eV_per_atom": -0.591, "energy_above_hull_meV_per_atom": 0, "band_gap_eV": 0.0, "states_at_fermi_level_per_eV_per_atom": 0.43, "unenhanced_sommerfeld_coefficient_mJ_per_K2_per_mol_of_atoms": 1.01, "density_g_per_cm3": 9.03, "volume_Å3_per_atom": 16.49, "magnetic_order_without_4f_moments": "none", "dimensions_of_bonding": 3, "is_polar": false, "nearest_neighbours_Å": {"Ru–Ga": 2.53, "Dy–Ga": 3.01}, "neighbours": {"Dy": "11 Ga at 3.01 to 3.15 Å and 6 Ru (4 at 3.40 and 2 at 3.50 Å)", "Ru1 and Ru2": "8 Ga at 2.53 to 2.62 Å and 4 Dy at 3.40 to 3.50 Å", "Ga1 and Ga3": "2 Ru at 2.61 to 2.62 Å, 6 Ga at 2.69 to 2.78 Å and 2 Dy at 3.01 to 3.06 Å", "Ga2": "3 Ru at 2.62 Å, 5 Ga (1 at 2.69, 2 at 2.77 and 2 at 2.78 Å) and 2 Dy at 3.04 Å", "Ga4": "3 Ru (1 at 2.53, 1 at 2.55 and 1 at 2.56 Å), 5 Ga at 2.69 to 3.00 Å and 3 Dy (1 at 3.04, 1 at 3.05 and 1 at 3.15 Å)"}, "lowest_mixture_of_other_formulas": [{"formula": "RuGa2", "space_group": "Fddd", "share_of_atoms": 0.429, "formation_energy_eV_per_atom": -0.439, "structure_is_from": "the Materials Project"}, {"formula": "DyGa2", "space_group": "P6/mmm", "share_of_atoms": 0.343, "formation_energy_eV_per_atom": -0.769, "structure_is_from": "the Materials Project"}, {"formula": "Dy2Ru5Ga9", "space_group": "I4/mmm", "share_of_atoms": 0.229, "formation_energy_eV_per_atom": -0.576, "structure_is_by_analogy": true}], "energy_above_that_mixture_meV_per_atom": -8}, "notes_on_the_results": {"notes": ["The formation energy is relative to hcp Dy (taken without spin, though weak 5d moments would lower that metal by about 20 meV per atom in r²SCAN with 4f frozen), hcp Ru and α-Ga.", "The relaxed crystal is itself among the listed phases, one from the Materials Project, and the Materials Project or the COD lists a sample in its space group.", "No lower state came from starting with parallel or opposed spins."]}, "run_times": {"relaxation_and_ground_state": ["The learned potential PET-OMat, first guess at the structure, which DFT may not use (28 atoms): 13 s on 4 vCPUs (AMD EPYC).", "Our DFT code, r²SCAN single point (28 atoms, 3×3×3 k-mesh, spin-polarised): 47 s on 4 vCPUs (Intel Xeon).", "Our DFT code, r²SCAN single point, 10 runs: from 10 s (28 atoms, 96 k-points, light settings) to 48 s (28 atoms, 96 k-points, spin-polarised, light settings) on 16 vCPUs, summing to 5.0 min.", "Our DFT code, r²SCAN relaxation (28 atoms, 96 k-points, 6 steps): 31 s on 16 vCPUs (AMD EPYC).", "Our DFT code, r²SCAN single point with band energies (28 atoms, 96 k-points, bands at 106 k-points): 40 s on 16 vCPUs (AMD EPYC).", "Together these used 1.7 vCPU-hours."]}}